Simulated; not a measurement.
{"formula": "La3NiZn", "space_group": "C2/m", "property": "relaxed structure and formation energy", "method": {"name": "r²SCAN", "program": "dft", "known_error": "On alloys and other crystals with few anions or none in our tests, it missed measured formation enthalpies by 0.05 eV per atom and volumes by 1.5% on average. Its competing phases and elements may have used any of our builds. Put on one zero, their energies agreed within 0.13 meV per atom in nine of ten, but about one magnetic run in fifty ended in another state."}, "notes": ["The hull is built from a list of measured and predicted phases of these elements, in the same method. Most of those were relaxed by a learned potential and then loosely by DFT, which in a few left the potential's cell as it was.", "In our tests the cohesive energies of 22 transition metals missed by 0.4 eV per atom on average, and a compound carries its elements' errors in proportion.", "The states at the Fermi level are averaged over about 0.1 eV.", "A label such as La1 counts that element's sites, in the structure's order.", "The formation energy is relative to double hcp La, ferromagnetic fcc Ni and hcp Zn.", "Our list of phases has no other structure of this formula, so none was compared."], "values": {"formation_energy_eV_per_atom": -0.235, "energy_above_hull_meV_per_atom": 24, "cohesive_energy_eV_per_atom": 3.82, "band_gap_eV": 0.0, "states_at_fermi_level_per_eV_per_atom": 0.78, "unenhanced_sommerfeld_coefficient_mJ_per_K2_per_mol_of_atoms": 1.84, "density_g_per_cm3": 6.9, "volume_Å3_per_atom": 26.03, "magnetic_order": "none", "dimensions_of_bonding": 3, "is_polar": false, "nearest_neighbours_Å": {"Zn–Zn": 2.46, "Ni–Ni": 2.7, "La–Ni": 2.9, "La–La": 3.2}, "neighbours": {"La1": "6 La at 3.20 to 3.69 Å, 4 Zn (2 at 3.21 and 2 at 3.40 Å) and 2 Ni at 3.40 Å", "La2": "2 Ni at 2.90 Å (55° apart), 6 La at 3.20 to 3.90 Å and 4 Zn (2 at 3.26 and 2 at 3.46 Å)", "La3": "4 Ni (2 at 2.93 and 2 at 3.01 Å), 6 La at 3.31 to 3.90 Å and 2 Zn at 3.68 Å", "Ni": "1 Ni at 2.70 Å and 8 La (6 at 2.90 to 3.01 and 2 at 3.40 Å)", "Zn": "1 Zn at 2.46 Å and 10 La at 3.21 to 3.68 Å"}, "lowest_mixture_of_other_formulas": [{"formula": "La7Ni3", "space_group": "P6_3mc", "share_of_atoms": 0.545, "formation_energy_eV_per_atom": -0.2, "structure_is_from": "the Materials Project"}, {"formula": "LaZn", "space_group": "Pm-3m", "share_of_atoms": 0.236, "formation_energy_eV_per_atom": -0.329, "structure_is_from": "the Materials Project"}, {"formula": "La11Ni4Zn9", "space_group": "Cmmm", "share_of_atoms": 0.218, "formation_energy_eV_per_atom": -0.332, "structure_is_from": "Alexandria"}], "energy_above_that_mixture_meV_per_atom": 24}, "structure": {"cell": {"a": 9.171, "b": 6.765, "c": 9.684, "beta": 119.93}, "sites": [["La", "4i", 0.1009, 0, 0.3161], ["La", "4i", 0.3003, 0, 0.6972], ["La", "4i", 0.2733, 0, 0.0863], ["Ni", "4g", 0, 0.3007, 0], ["Zn", "4h", 0, 0.3184, 0.5]], "relaxed_in": "r²SCAN", "before_relaxation": {"source": "a calculated one from the Alexandria database", "space_group": "C2/m", "cell": {"a": 9.843, "b": 6.778, "c": 9.176, "beta": 119.59}, "sites": [["La", "4i", 0.0769, 0, 0.2701], ["La", "4i", 0.2868, 0, 0.6823], ["La", "4i", 0.308, 0, 0.1024], ["Ni", "4g", 0, 0.2961, 0], ["Zn", "4h", 0, 0.3098, 0.5]]}}, "notes_on_the_results": {"notes": ["DFT reaches this structure both by itself and after a learned potential has taken the relaxation's first steps. No distortion of lower symmetry was looked for, except any that an order of spins or orbitals brings, so the crystal may be unstable against one.", "No lower state came from starting with parallel or opposed spins."]}, "run_times": {"relaxation_and_ground_state": ["The learned potential PET-OMat, first guess at the structure, which DFT may not use (10 atoms): 11 s on 4 vCPUs (AMD EPYC).", "r²SCAN single point, 3 runs (10 atoms): from 19 s (147 k-points, light settings) to 45 s (45 k-points, spin-polarised) on 4 vCPUs (AMD EPYC), summing to 91 s.", "r²SCAN single point, 10 runs (10 atoms): from 12 s to 27 s (both of those: 147 k-points, spin-polarised, light settings) on 16 vCPUs (AMD EPYC), summing to 2.8 min.", "r²SCAN relaxation, 6 runs (10 atoms): from 15 s (180 k-points, 4 steps) to 1.9 min (144 k-points, spin-polarised, 12 steps) on 16 vCPUs, summing to 5.0 min.", "r²SCAN single point with band energies (10 atoms, 180 k-points, bands at 264 k-points): 32 s on 16 vCPUs (AMD EPYC).", "Together these used 2.3 vCPU-hours."]}}